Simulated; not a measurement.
{"subject": "Segregation of N to the coincidence interface of Rh(111) with Ti-terminated TiN(111)", "series": ["Guests at the coincidence interface of Rh(111) with Ti-terminated TiN(111), in which the guest changes", "N at the interfaces of Rh (fcc), in which the other material or the faces that meet changes"], "method": "Plane-wave PAW r²SCAN, at a cutoff of 510 eV, with no spin–orbit coupling, zero-point energy or entropy. The periodic cell has 187 sites and one guest for every 1.00 nm² of the interface, 10.7 Å from its images. Its size is fixed, and its second interface, whose atoms are held, is 13.2 Å away across the Rh. The learned potential PET-MAD proposed forms at the interface from 72 starts. r²SCAN relaxed 7 of those forms, mostly the likeliest to be lowest. The perfect crystal, in a cell of 108 sites, was searched likewise. The starts had the guest both on sites and in holes, and an atom that it replaces goes to the perfect crystal. A guest beside a vacancy wasn't tried, and a large one may lie lower there. Nor was it tried on the sites of the TiN or inside that, where it may lie lower. Relaxations ran to 0.015 eV/Å, looser than the program's default, on 4 k-points with a Gaussian smearing of 0.25 eV. Each energy is a single point on 25 k-points, at a smearing of 0.15 eV, with a search for lower electronic states, extrapolated to no smearing. In those the program solves a few k-points and interpolates to the rest, which isn't its default, and the search's trials take a coarser mesh. The other cells' meshes are about as dense. The other methods are such single points on r²SCAN's lowest structures, scaled to their own volume of Rh: PBEsol (480 eV, lengths × 0.9943) and RPBE (480 eV, lengths × 1.0142). Neighbours are an element's atoms up to 1.25 times as far as its nearest. A segregation energy is a form's energy less that of the guest's lowest form in the perfect crystal, so a negative one means that the interface binds it. Whether the guest would dissolve or precipitate isn't tested.", "known_errors": "In our tests on 6 cases at interfaces, twice the area moved the lowest segregation energy by 0.04 eV on average (8% of the mean size, and at most 0.11 eV), and the change in the work of separation by 0.07 eV on average (8% of the mean size, and at most 0.18 eV). Harder searches on other potentials found a form over 0.05 eV lower, in the bulk or at the interface, in none of 20 random cases, and on the faces in 4 of 20. None of those tests had a compound wire or SiO2. ", "lab_check": "Too few measurements could be compared to pass or fail our segregation energies at interfaces. Against the only one, a loosely measured enthalpy at Al's interface with Al₂O₃, r²SCAN bound the guest too weakly, by 57% of the measured size.", "clean_interface": {"method": "r²SCAN", "surface_cells_of_wire_and_partner": [16, 13], "angle_between_their_shortest_lattice_vectors_deg": 13.9, "wire_strain_percent": 0, "partner_principal_strains_percent": [-0.4, -0.4], "wire_thickness_A": 13.2, "partner_thickness_A": 9.4, "wire_atoms_in_a_full_layer": 16, "wire_atoms_added_at_the_interface": 0, "wires_outer_layers": [{"atoms": 16, "spacing_from_the_partners_first_layer_A": 2.15}], "pairs_across_the_interface": {"Rh-N": {"shortest_A": 3.32}, "Rh-Ti": {"shortest_A": 2.34, "within_3.62_A": {"pairs_per_nm2": 54.0, "mean_A": 2.91}}}, "work_of_separation_J_m2": 5.56, "work_of_parting_one_layer_within_the_wire_J_m2": 3.4, "found_by": "learned potentials' searches over translations and the number of the wire's atoms, with the lowest forms relaxed in r²SCAN. The orientation and termination were chosen, and the interface was kept sharp."}, "in_the_perfect_crystal": [{"form": "interstitial", "r²SCAN": {"nearest_site_of_the_clean_cell_A": 1.9, "guest_to_neighbours_A": {"Rh": [2.0, 2.0, 2.0, 2.0, 2.0, 2.0]}, "guest_Voronoi_volume_A3": 8.0, "largest_move_of_the_host_A": 0.1, "guest_Bader_charge_e": -0.91}}, {"form": "interstitial", "r²SCAN": {"nearest_site_of_the_clean_cell_A": 1.64, "guest_to_neighbours_A": {"Rh": [1.86, 1.86, 1.86, 1.86]}, "guest_Voronoi_volume_A3": 9.7, "largest_move_of_the_host_A": 0.22, "guest_Bader_charge_e": -0.8, "above_the_lowest_eV": 0.11}}], "at_the_interface": [{"form": "interstitial, on the plane", "such_places_per_nm2": 1.0, "r²SCAN": {"nearest_site_of_the_clean_cell_A": 1.89, "guest_to_neighbours_A": {"Rh": [2.0, 2.0, 2.0], "Ti": [2.11, 2.11, 2.11]}, "guest_Voronoi_volume_A3": 9.2, "largest_move_of_the_host_A": 0.12, "guest_Bader_charge_e": -1.28, "segregation_energy_eV": -2.04}}, {"form": "interstitial, on the plane", "such_places_per_nm2": 3.0, "r²SCAN": {"nearest_site_of_the_clean_cell_A": 1.67, "guest_to_neighbours_A": {"Rh": [1.95, 2.0, 2.03], "Ti": [1.99, 2.1, 2.11]}, "guest_Voronoi_volume_A3": 8.4, "largest_move_of_the_host_A": 0.28, "guest_Bader_charge_e": -1.32, "segregation_energy_eV": -1.92}}, {"form": "interstitial, on the plane", "such_places_per_nm2": 3.0, "r²SCAN": {"nearest_site_of_the_clean_cell_A": 1.66, "guest_to_neighbours_A": {"Rh": [1.93, 1.97, 2.09], "Ti": [1.99, 2.0, 2.33]}, "guest_Voronoi_volume_A3": 8.6, "largest_move_of_the_host_A": 0.28, "guest_Bader_charge_e": -1.3, "segregation_energy_eV": -1.63}}, {"form": "interstitial, on the plane", "such_places_per_nm2": 3.0, "r²SCAN": {"nearest_site_of_the_clean_cell_A": 1.7, "guest_to_neighbours_A": {"Ti": [1.99, 2.08, 2.13], "Rh": [1.99, 2.02, 2.09], "N": [2.47]}, "guest_Voronoi_volume_A3": 9.0, "largest_move_of_the_host_A": 0.31, "guest_Bader_charge_e": -1.31, "segregation_energy_eV": -1.48}}, {"form": "interstitial, on the plane", "such_places_per_nm2": 3.0, "r²SCAN": {"nearest_site_of_the_clean_cell_A": 1.45, "guest_to_neighbours_A": {"Rh": [1.93, 2.01, 2.08], "Ti": [1.99, 2.13, 2.24]}, "guest_Voronoi_volume_A3": 9.2, "largest_move_of_the_host_A": 0.49, "guest_Bader_charge_e": -1.28, "segregation_energy_eV": -1.38}}, {"form": "interstitial, on the plane", "such_places_per_nm2": 3.0, "r²SCAN": {"nearest_site_of_the_clean_cell_A": 1.74, "guest_to_neighbours_A": {"Rh": [1.93, 1.95, 2.0], "Ti": [2.03, 2.04, 2.26], "N": [2.51]}, "guest_Voronoi_volume_A3": 8.3, "largest_move_of_the_host_A": 0.2, "guest_Bader_charge_e": -1.26, "segregation_energy_eV": -1.09}}], "lowest_form": {"segregation_energy_eV": {"r²SCAN": -2.04, "PBEsol": -2.03, "RPBE": -1.86}, "agreement": "The methods agree on the sign. In r²SCAN, PBEsol and RPBE the interface binds the guest. They span 0.18 eV, or 9% of the largest."}, "cohesion": {"method": "The cell is parted between its two materials by 13 Å of vacuum, with a dipole correction, and relaxed. The change in the work of separation is the guest's energy on the faces less that in its lowest form at the interface (Rice and Wang's measure), so a positive one strengthens it and a negative one embrittles it. This is ideal brittle parting, with no plasticity, and it matters only as far as the guest gathers there. r²SCAN relaxed 4 of the potential's forms on the faces. The two materials stay joined at the cell's second interface.", "lab_check": "This sort missed its lab check, of the sign of a guest's effect on adhesion. With the guest in the lowest form that counted on either face, r²SCAN (in some cases r²SCAN+rVV10) had the right sign in 12 of 13 cases where it lowers a measured adhesion, and in 6 of 11 where it raises one (3 of 11 before we found values on oxides' faces unsound, and stopped counting them). With the guest kept on the wire's face those were 9 of 13 and 9 of 11. Most of the measurements are loose, and a bare face can be far more reactive than a real one.", "doubts": ["Some of these results are doubtful; see the notes after them."], "with_the_guest_on_the_face_of_the_wire": {"form": "added, 1.1 Å beyond the outermost plane of the face of Rh", "r²SCAN": {"guest_to_neighbours_A": {"Rh": [1.88, 1.88, 1.88]}, "largest_move_of_the_host_A": 0.11, "guest_Bader_charge_e": -0.72, "change_in_work_function_eV": 0.09, "segregation_energy_eV": -2.24}, "change_in_work_of_separation_eV_per_guest": {"r²SCAN": -0.2, "PBEsol": -0.2, "RPBE": -0.32}, "at_this_coverage": {"r²SCAN": {"J_m2": -0.03, "percent_of_the_clean_work": -0.6}}, "agreement": "The methods agree on the sign. In r²SCAN, PBEsol and RPBE it lowers the work of this parting, which isn't the easiest. They span 0.12 eV, or 38% of the largest."}, "with_the_guest_on_the_face_of_the_other_material": {"form": "added, 1.1 Å beyond the outermost plane of the face of TiN", "r²SCAN": {"guest_to_neighbours_A": {"Ti": [1.93, 1.93, 1.93]}, "largest_move_of_the_host_A": 0.14, "guest_Bader_charge_e": -1.51, "change_in_work_function_eV": 0.05, "segregation_energy_eV": -4.37}, "change_in_work_of_separation_eV_per_guest": {"r²SCAN": -2.33, "PBEsol": -2.13, "RPBE": -2.34}, "at_this_coverage": {"r²SCAN": {"J_m2": -0.37, "percent_of_the_clean_work": -6.7}}, "agreement": "The methods agree on the sign. In r²SCAN, PBEsol and RPBE it lowers the work of separation of the interface. They span 0.21 eV, or 9% of the largest."}, "notes_on_the_results": {"doubts": ["In r²SCAN, PBEsol and RPBE, on the faces, the cell without the guest is magnetic, and the guest can change its moments.", "The clean Rh parts more easily within itself, so this isn't where the joint would break, and its own atoms may also gain by staying on the other face."]}}, "structure": {"about": "The lowest form at the interface, relaxed in r²SCAN, in Å, from the guest outwards. The interface is normal to z.", "cell": [[10.749, 0.0, 0.0], [-5.375, 9.309, 0.0], [5.375, -3.103, 22.64]], "atoms": "N 0.00 0.00 0.00; Rh 1.34 -0.84 -1.22; Rh -1.40 -0.73 -1.22; Rh 0.06 1.58 -1.22; Ti -0.48 1.68 1.19; Ti 1.69 -0.43 1.19; Ti -1.22 -1.26 1.18; N 1.22 1.22 2.32; N -1.67 0.44 2.32; N 0.44 -1.67 2.32; Rh -0.10 -3.12 -0.99; Rh 2.75 1.47 -0.99; Rh -2.65 1.65 -0.99; Rh 0.00 0.00 -3.41; Ti 0.00 0.00 3.55; Ti 2.47 2.43 1.15; Ti -3.35 0.92 1.15; Ti 0.87 -3.36 1.15; N -0.84 3.35 2.34; N 3.32 -0.95 2.34; N -2.49 -2.41 2.34; Rh -2.72 -3.03 -0.99; Rh 3.99 -0.84 -0.99; Rh -1.27 3.87 -0.99; Rh 2.64 -3.15 -0.99; Rh 1.41 3.86 -0.99; Rh -4.05 -0.71 -0.99; Rh 2.69 -0.04 -3.31; Rh -1.32 2.35 -3.31; Rh -1.38 -2.32 -3.31; Rh 1.33 -2.37 -3.31; Rh 1.38 2.34 -3.31; Rh -2.72 0.03 -3.31; Ti 2.90 0.73 3.53; Ti -2.08 2.14 3.53; Ti -0.82 -2.88 3.53; Ti 0.82 2.88 3.53; Ti 2.08 -2.16 3.53; Ti -2.91 -0.73 3.53; Ti 3.75 -2.61 1.15; Ti -2.51 3.82 1.14; Ti 4.56 0.26 1.14; Ti -2.06 -4.09 1.14; N -0.42 1.67 4.77; N 1.66 -0.48 4.77; N -1.24 -1.20 4.77; N 4.12 1.92 2.32; N -3.73 2.60 2.32; N -0.39 -4.53 2.32; N 2.06 4.08 2.34; N 2.51 -3.83 2.34; N -4.57 -0.26 2.34; Rh -5.34 1.57 -0.95; Rh -4.03 2.34 -3.26; Rh 4.03 -2.35 -3.27; Rh 0.02 4.67 -3.27; Rh -4.06 -2.32 -3.27; Rh 1.36 0.78 -5.49; Rh -0.01 -1.57 -5.49; Rh -1.36 0.79 -5.49; Rh -4.06 3.90 -0.95; N 2.48 2.40 4.77; N -3.32 0.94 4.77; N 0.84 -3.35 4.77; Ti 4.95 -1.44 3.54; Ti 1.24 1.20 6.03; Ti -1.66 0.47 6.03; Ti 0.42 -1.67 6.03; Ti 3.72 3.59 3.54; Ti -4.98 1.42 3.54; Ti 1.25 -5.02 3.54; Rh -2.68 4.65 -3.26; Rh 5.37 -3.10 -0.96; Rh 2.69 -1.57 -5.47; Rh 0.01 3.12 -5.47; Rh -2.71 -1.54 -5.47; Rh -5.39 -0.01 -3.26; Ti -5.38 3.10 1.16; N 4.54 0.24 4.78; N -2.48 3.81 4.78; N -2.06 -4.05 4.78; N 3.72 -2.63 4.79; N 5.37 -3.11 2.36; Rh 4.04 0.77 -5.46; Rh -1.35 -3.88 -5.46; Rh -2.69 3.11 -5.46; Rh 1.34 -3.90 -5.47; Rh 2.70 3.11 -5.47; Rh -4.05 0.79 -5.47; Ti -0.82 3.33 6.03; Ti 4.14 -4.31 3.54; Ti 3.29 -0.96 6.03; Ti -2.48 -2.38 6.03; Ti 6.62 -1.95 1.15; N 0.00 0.00 7.19; Ti 4.12 1.92 6.02; Ti -3.72 2.61 6.02; Ti -0.40 -4.53 6.02; Ti 5.76 -4.76 1.15; Ti 2.48 -3.84 6.03; N 2.87 0.71 7.21; N -2.06 2.12 7.21; N -0.82 -2.84 7.21; Rh 1.35 -0.79 -7.64; Rh 0.01 1.56 -7.64; Rh -1.36 -0.77 -7.64; Rh -6.72 3.84 -0.95; N 0.84 2.85 7.22; N 2.05 -2.16 7.22; Rh 5.37 -1.55 -5.46; N -2.90 -0.70 7.22; Rh -6.71 2.31 -3.26; Rh 4.03 -3.88 -5.46; N -5.38 3.10 4.78; Rh -5.39 4.65 -3.26; Rh 2.70 1.54 -7.65; Rh -2.69 1.57 -7.65; Rh -0.02 -3.12 -7.65; Rh -5.38 3.10 -5.46; N 6.61 -1.91 4.79; Ti -0.38 1.65 8.40; Ti 1.62 -0.50 8.40; Ti -1.24 -1.15 8.40; Ti 7.03 -3.57 3.54; Ti 6.19 -0.24 6.03; Ti 5.37 -3.10 6.06; Rh 1.35 3.88 -7.65; Rh 2.68 -3.11 -7.65; Rh -4.04 -0.77 -7.65; Rh 4.04 -0.79 -7.65; Rh -1.34 3.89 -7.65; Rh -2.70 -3.11 -7.65; N 4.92 -1.45 7.27; N 3.73 3.60 7.24; N 1.26 -5.03 7.24; N -4.99 1.42 7.24; N 5.79 -4.77 4.79; Ti 2.52 2.37 8.42; Ti 0.80 -3.37 8.42; Ti -3.32 0.99 8.42; N 4.16 -4.33 7.27; Rh 6.72 -3.87 -5.46; Rh -5.37 1.55 -7.66; Rh -4.04 3.88 -7.66; Ti 4.50 0.24 8.41; Ti 3.64 -2.69 8.41; Rh 0.00 0.00 -9.78; Rh 5.37 -3.10 -7.66; Rh -8.07 4.67 -3.26; Rh 1.30 -2.35 -9.82; Rh 2.71 -0.04 -9.81; Rh 1.38 2.30 -9.82; Rh -2.69 0.04 -9.82; Rh -1.33 2.37 -9.82; Rh -1.39 -2.33 -9.82; Ti -5.38 3.10 8.39; Ti 2.91 -5.53 8.41; Rh 0.00 0.00 10.51; N 7.03 -3.54 7.27; Ti 6.60 -1.82 8.41; Rh 1.26 2.34 10.54; Rh 1.39 -2.26 10.54; Rh -2.66 -0.08 10.54; Rh 2.74 0.05 10.53; Rh -1.42 2.34 10.53; Rh -1.33 -2.40 10.53; Rh -4.03 2.35 -9.85; Rh 4.02 -2.35 -9.85; Rh 0.02 4.65 -9.85; Rh -4.04 -2.31 -9.85; Rh -6.72 3.87 -7.66; Ti 7.45 -5.24 6.03; Rh -5.36 0.01 -9.85; Rh -2.71 4.66 -9.85; Ti 5.87 -4.81 8.41; Rh 4.06 2.31 10.50; Rh -4.03 2.36 10.50; Rh -0.03 -4.68 10.50; Rh 4.09 -2.27 10.66; Rh 2.63 -4.57 10.55; Rh 5.48 0.00 10.55; Rh -6.70 2.31 -9.85; Rh -5.40 4.64 -9.85; Ti 8.71 -4.02 8.41; Rh 5.29 -4.63 10.66; Rh 6.74 -2.42 10.66; Rh -8.06 4.63 -9.85; Rh 8.01 -4.75 10.55"}, "run_times": ["relaxations with the learned potential PET-MAD, which propose the guest's sites, 3 runs (108 to 187 atoms): 52 to 556 s each on 16 vCPUs (AMD EPYC, Intel Xeon).", "r²SCAN relaxation, 4 runs (108 to 109 atoms): 135 to 233 s each on 8 vCPUs (AMD EPYC).", "r²SCAN single point, with a search for lower electronic states, in the DFT code, 8 runs (108 to 188 atoms): 35 to 130 s each on one H200.", "PBEsol stresses of the perfect crystal, for its lattice, in the DFT code (1 atoms): 6 s on 16 vCPUs (AMD EPYC).", "PBEsol single point, with a search for lower electronic states, in the DFT code, 2 runs (108 to 109 atoms): 24 to 25 s each on one H100.", "RPBE stresses of the perfect crystal, for its lattice, in the DFT code (1 atoms): 5 s on 16 vCPUs (AMD EPYC).", "RPBE single point, with a search for lower electronic states, in the DFT code, 6 runs (108 to 188 atoms): 23 to 141 s each on one H200.", "r²SCAN relaxation, 6 runs (187 to 188 atoms): 13 to 62 s each on one H200.", "r²SCAN relaxation, 9 runs (187 to 188 atoms): 271 to 343 s each on 16 vCPUs (AMD EPYC).", "r²SCAN single point, with a search for lower electronic states, in the DFT code, in which at least one calculation stopped for want of memory (188 atoms): 2,324 s on 16 vCPUs (AMD EPYC).", "r²SCAN single point, with a search for lower electronic states, in the DFT code, 5 runs (188 atoms): 1,917 to 2,180 s each on 16 vCPUs (AMD EPYC).", "PBEsol single point, with a search for lower electronic states, in the DFT code, 5 runs (187 to 188 atoms): 68 to 139 s each on one H200.", "r²SCAN relaxation (187 atoms): 62 s on one H100.", "RPBE single point, with a search for lower electronic states, in the DFT code (187 atoms): 60 s on one H100."]}